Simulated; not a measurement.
{"material": "amorphous Si₅₁B₂₅Zn₂₄ oxide", "nominal_atomic_percent": {"B": 9.49, "O": 62.05, "Si": 19.35, "Zn": 9.11}, "how_its_cells_were_made": "The learned potential PET-MAD-S 1.6 cooled 6 melts of about 101 atoms (starting temperature 4100 to 4400 K) at 110 to 120 K/ps, with its pressure corrected to DFT's, to 45% of their starting temperature, and then to 300 K in a few ps. VASP, in r²SCAN+rVV10 without spin, then relaxed each glass's atoms and volume at 0 K. Springs kept the hot anions from pairing. So fast a quench leaves more disorder than a real glass has, and the composition may really crystallise or unmix.", "caution": "Some of these results are doubtful; see the notes after them.", "cell": "Number 3 of 6. One cell's values scatter about the glass's.", "atoms_in_the_cell": {"B": 10, "O": 65, "Si": 20, "Zn": 10}, "structure": {"method": "A learned potential's quench, last relaxed in r²SCAN+rVV10 by our DFT code.", "cubic_cell_side_angstrom": 11.142, "positions_angstrom": {"B": [[9.15, 2.78, 1.87], [8.7, 9.85, 10.1], [4.51, 8.7, 0.03], [7.23, 7.04, 2.27], [11.07, 0.59, 8.33], [2.12, 3.11, 4.44], [8.02, 0.73, 1.91], [6.94, 3.18, 5.12], [1.31, 10.66, 3.32], [6.91, 8.78, 6.1]], "O": [[3.18, 10.88, 9.38], [4.08, 1.03, 1.6], [9.06, 3.98, 1.18], [9.87, 9.05, 4.01], [4.74, 5.67, 0.23], [3.4, 3.26, 4.94], [5.06, 5.49, 5.4], [9.24, 5.4, 10.11], [6.45, 9.85, 5.4], [9.52, 6.17, 5.81], [1.75, 8.93, 8.42], [5.66, 1.14, 10.68], [0.04, 11.11, 3.02], [6.72, 8.25, 2.39], [8.27, 8.82, 6.38], [2.16, 10.51, 2.24], [0.04, 5.39, 0.72], [1.29, 2.17, 4.94], [3.42, 8.47, 10.38], [7.74, 1.62, 9.08], [8.82, 9.57, 8.77], [3.7, 6.85, 7.13], [1.67, 3.89, 3.38], [1.25, 6.35, 8.04], [2.89, 4.37, 7.7], [4.46, 10.45, 3.54], [3.67, 1.88, 8.0], [8.88, 1.6, 1.17], [3.51, 10.85, 6.7], [0.42, 0.74, 7.19], [6.71, 5.78, 9.68], [10.65, 8.26, 7.33], [9.43, 0.44, 4.94], [7.75, 4.3, 5.22], [1.7, 10.42, 4.6], [4.09, 4.96, 3.09], [10.62, 3.16, 10.4], [5.48, 3.77, 7.67], [10.51, 0.43, 9.45], [8.46, 7.08, 8.31], [6.7, 1.06, 1.95], [4.27, 8.0, 4.76], [7.59, 10.6, 10.45], [1.9, 6.28, 2.28], [10.6, 6.03, 3.24], [9.31, 2.89, 3.2], [5.67, 8.03, 10.88], [9.57, 9.47, 11.07], [4.03, 3.56, 9.91], [8.51, 10.89, 2.66], [7.87, 6.41, 3.33], [6.19, 7.67, 6.45], [7.23, 2.09, 5.9], [2.82, 4.11, 1.01], [5.88, 3.27, 4.27], [0.02, 7.94, 1.35], [1.9, 5.67, 5.58], [10.25, 3.76, 5.9], [4.43, 9.62, 1.04], [7.19, 6.32, 1.07], [5.36, 3.24, 1.02], [5.66, 0.05, 8.38], [8.33, 4.56, 7.76], [1.14, 9.74, 10.83], [11.07, 7.68, 9.85]], "Si": [[2.38, 9.55, 9.78], [4.77, 7.0, 5.92], [4.06, 3.43, 8.29], [5.46, 1.63, 1.05], [2.62, 4.84, 2.44], [8.99, 4.7, 6.22], [9.09, 8.4, 7.7], [8.16, 5.69, 8.99], [10.11, 4.47, 11.1], [4.6, 4.27, 4.46], [0.63, 7.77, 8.39], [6.09, 6.48, 11.03], [11.03, 8.73, 11.09], [3.76, 10.66, 2.11], [4.03, 0.32, 8.1], [4.24, 4.14, 0.23], [9.79, 10.57, 3.68], [2.44, 5.78, 7.08], [0.33, 6.45, 1.91], [6.66, 0.51, 9.6]], "Zn": [[8.91, 4.86, 3.1], [9.12, 7.45, 4.39], [3.45, 9.7, 5.1], [7.04, 2.82, 7.78], [7.56, 0.26, 5.39], [1.92, 0.68, 6.01], [9.38, 1.79, 10.19], [5.69, 9.0, 3.66], [10.43, 2.13, 4.85], [0.17, 5.45, 5.04]]}}, "density": {"method": "The volume that VASP's r²SCAN+rVV10 gave after the learned potential's quench.", "known_error": "It was 4% from the measured density (root mean square) in 45 oxide glasses and dense films.", "g_per_cm3": 2.84}, "thermal_conductivity": {"method": "Calculated by the harmonic theory of Allen and Feldman, in r²SCAN+rVV10 without spin, by our plane-wave PAW DFT code. That relaxed the cell's atoms again at its volume, to 0.003 eV/Å, and found its force constants by perturbation theory, at 500 eV and Γ. They were interpolated to 4×4×4 wavevectors, with the long-ranged forces of the Born charges. A mode's diffusivity sums its couplings to the others by the heat flux, and we gave that sum's delta function a Gaussian's standard deviation of 1.4 meV, which is four spacings of the lower half of the modes. The modes have Bose–Einstein statistics, and the structure is frozen at every temperature. Anharmonicity, the long free paths of sound waves, any electrons' heat and a film's interfaces are left out.", "known_error": "It usually reads low, and it failed its check on films. For about 55 bulk oxide glasses at room temperature, it gave a median 0.8 of the measured value, and 0.65 to 1.1 for eight in ten. About a quarter of those were measured as diffusivities, which we multiplied by our own heat capacities. For 19 oxide and nitride films the median was 0.8 too, but that range was 0.5 to 1.6, and it predicted the changes between one laboratory's films no better than assuming none. In–Zn and In–Ga–Zn oxides read 0.45 to 0.75, and no oxide of Hf or Zr could be checked. Other temperatures are nearly unchecked, and the cold values can be much lower still, as Si₃N₄'s was at 100 K.", "at_300_k_w_per_m_k": 0.702, "along_x_y_and_z_at_300_k_w_per_m_k": [0.822, 0.705, 0.579], "by_temperature_w_per_m_k": {"100 K": 0.393, "150 K": 0.515, "200 K": 0.598, "250 K": 0.657, "300 K": 0.702, "400 K": 0.764, "500 K": 0.803, "600 K": 0.83}}, "dielectric_response": {"method": "Perturbation theory in r²SCAN+rVV10 by our DFT code, on a shifted 2×2×2 mesh, with the ions' part from the harmonic modes at Γ. One soft mode can dominate that part in a cell.", "known_error": "These weren't themselves checked against measurements. In 356 oxide cells both constants were a median 2% above those of a method in VASP, whose static constant erred by about 25% against measured oxides. That one was 1.6 to 1.8 times too high for five of nine films with much La or Zr, and only 0.4 to 0.6 of the four highest measured constants, those of Nb₂O₅, SrTa₂O₆, LaLuO₃ and a bismuth borate.", "electronic_dielectric_constant": 2.45, "static_dielectric_constant": 5.48, "mean_born_charges_e": {"B": 2.13, "O": -1.64, "Si": 3.25, "Zn": 2.01}}, "notes_on_the_results": {"caution": ["In this cell, as last relaxed in r²SCAN+rVV10 by our DFT code, boron has only two neighbours within 2 Å at 1 of 10 sites. The learned potential's fast quench often leaves such atoms, which a real glass needn't have. In r²SCAN+rVV10, cells with them typically have a harmonic mode at 1,800 to 2,100 cm⁻¹, which cells without them lack."]}, "run_times": ["r²SCAN+rVV10 relaxation, perturbation theory with a field and Allen–Feldman sums in our DFT code (105 atoms): 641 s on 16 vCPUs (AMD EPYC)."]}